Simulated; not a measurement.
{"material": "amorphous SiO₂/largely crystalline HfO₂ with an oxide layer of 75% Lu and 25% Ga", "family": "dipole layers between amorphous silica and largely crystalline hafnia", "design": {"dopant": "Ga", "codopant": "Lu", "share": 75}, "added_cations_1e14_per_cm2": {"Ga": 1.81, "Lu": 5.44}, "method": "Learned potentials made this structure. NEP89 quenched the two films, and PET-MAD relaxed them, and then, with every mass set to 25 u, melted the middle of the stack at 5000 K, held it at 3200 K for 4.5 ps, cooled it to 1400 K in 9 ps and then to 100 K, and relaxed it. r²SCAN at 500 eV (PAW, Γ point, dipole correction) then relaxed it for up to 12 steps, towards 0.12 eV/Å. Atoms tagged 0 stayed where the potentials put them, and those tagged 2 moved as one body. The undoped stacks' and crystalline oxides' values were calculated beforehand in the DFT code, with the same PAW files. A threshold shift is the vacuum step of a blank, which is the same stack with a layer of HfO₂, less this stack's.", "check_against_measurements": "This method missed its check: for six elements, differences between mean shifts were 0.32 V off, where 0.25 was allowed and predicting no change gives 0.44. That supports a large change's direction, and not its size. The other quantities are unchecked. No measured shift was compared for Ga. No measured shift was compared for Lu.", "limits": "There is no silicon channel, gate metal or fixed charge, and the layer was put at the interface by hand. The potentials have no explicit long-range electrostatics. PET-MAD's energies favour large dipoles more than r²SCAN's do, so it probably exaggerates differences between layers. The slab's free faces can set its gap. The melt's height is fixed by an assumed volume for each oxide, which the added thickness mostly repeats.", "note": "This is one small glass. Its step scatters from glass to glass by 0.6 to 1.2 V, depending on the layer, so only the mean of many is a prediction. A state's shares are as the DFT code divides it among the atoms, and another division would give other shares.", "zero_of_the_shifts": "The blank only adds HfO₂ to HfO₂, which should shift nothing, yet its vacuum step lies 0.26 ± 0.05 V from that of the stack with no layer, for an unknown cause. So the zero of these shifts is unsure by about that much, and those from the blank were mostly more negative than the measured ones. This layer's mean shift is negative from the blank and positive from the stack with no layer, so the calculation doesn't show which way it moves a threshold.", "threshold_shift_of_all_cells_V": {"mean": -0.138, "standard_error": 0.07, "cells": 128, "mean_from_the_stack_with_no_layer": 0.127}, "r2SCAN": {"vacuum_step_hafnia_less_silica_eV": -0.382, "slab_gap_eV": 3.613, "highest_filled_state_shares": {"O": 0.96, "Si": 0.0, "Hf": 0.04, "Ga": 0.0, "Lu": 0.0}, "lowest_empty_state_shares": {"O": 0.6, "Si": 0.06, "Hf": 0.1, "Ga": 0.03, "Lu": 0.21}, "threshold_shift_V": -1.295, "largest_force_left_eV_per_angstrom": 0.301, "dopants": {"Ga": {"effective_coordination_number": 3.85, "oxygen_bond_angstrom": 1.836, "share_of_its_oxygens_on_Si": 0.5, "share_of_its_oxygens_on_Hf": 0.5}, "Lu": {"effective_coordination_number": 4.97, "oxygen_bond_angstrom": 2.184, "share_of_its_oxygens_on_Si": 0.45, "share_of_its_oxygens_on_Hf": 0.6}}, "Si_O_Si_bridges": 40, "oxygens_on_one_Si": 16, "O_O_bonds": 0}, "structure_from_the_learned_potentials": {"cell_angstrom": [10.5, 10.5, 29.0], "elements": "O O O O Si O O Si Si Si O O Si O O O O Si Si O O O O O Si Si O Si O O O O O Si Si Si O Si Si Si Si O O O O O O Si O O O O O O O O O O Si Si Si O O Si O O Si O O O Si O O O Hf O O Hf O O O Hf O O Hf O Hf Hf O O O O Hf Hf Hf O O O Hf Hf O O O O O O O Hf Hf Hf Hf O O Hf Hf O O O O Hf O O Hf Hf O Hf O Hf O O O Hf O O O O O O Hf O O O O O Ga Lu O Lu O O Ga O O O Lu O Lu O O O Lu O Lu O", "tags": "01001011111001110110111010011010100000000111001001101010000100000110111021211212122221222112111221122222221111111222111112112112121212122222121111111111111111111111", "positions_angstrom": [[6.782, 2.084, 7.471], [6.8, 7.042, 11.503], [2.41, 1.189, 8.268], [6.141, 0.869, 5.231], [6.438, 10.384, 17.581], [6.708, 7.78, 6.499], [10.374, 6.513, 12.739], [10.364, 0.422, 11.393], [9.395, 6.258, 9.079], [0.931, 6.548, 11.469], [1.805, 1.4, 14.61], [4.824, 8.987, 5.352], [7.979, 6.825, 6.917], [5.528, 1.533, 12.31], [3.601, 3.844, 10.149], [10.487, 6.713, 10.176], [10.348, 5.186, 8.153], [2.464, 0.344, 9.681], [6.721, 5.644, 10.633], [9.706, 1.882, 7.873], [10.014, 9.404, 11.714], [4.871, 7.746, 13.257], [8.115, 5.57, 9.79], [5.014, 4.557, 7.668], [5.317, 0.549, 11.071], [10.426, 5.354, 6.537], [1.465, 5.712, 6.086], [0.244, 0.788, 14.31], [2.24, 9.311, 9.22], [2.702, 5.34, 8.363], [9.727, 1.42, 15.373], [10.083, 3.88, 5.981], [10.344, 1.275, 12.805], [9.359, 0.531, 8.708], [7.016, 2.098, 5.858], [4.957, 0.007, 5.959], [5.346, 5.989, 5.409], [6.513, 0.741, 8.328], [1.21, 9.049, 7.991], [5.143, 7.518, 6.019], [9.977, 2.309, 6.327], [5.276, 5.766, 9.823], [7.226, 8.734, 13.506], [0.334, 9.671, 14.409], [9.336, 6.486, 6.042], [7.905, 10.429, 8.346], [3.787, 0.465, 10.574], [2.366, 6.455, 7.236], [0.948, 1.643, 5.992], [2.032, 7.678, 11.632], [6.144, 1.13, 9.827], [7.331, 5.355, 7.107], [9.962, 4.559, 15.657], [8.602, 1.874, 5.518], [1.313, 0.731, 10.733], [1.222, 7.476, 7.781], [6.362, 3.542, 5.458], [3.753, 7.246, 6.882], [2.174, 0.802, 6.672], [3.073, 4.095, 11.667], [5.979, 4.816, 6.388], [10.334, 9.829, 8.266], [5.356, 10.391, 7.557], [4.13, 4.898, 8.984], [1.809, 9.721, 6.644], [5.713, 0.391, 16.139], [2.734, 2.67, 14.05], [3.577, 0.885, 5.852], [9.334, 0.966, 10.265], [2.62, 2.708, 12.428], [6.163, 8.251, 12.359], [8.545, 7.534, 8.237], [7.49, 5.727, 21.942], [0.234, 2.348, 17.873], [2.238, 6.846, 22.239], [6.816, 6.271, 14.851], [4.176, 1.917, 17.614], [9.24, 1.594, 22.24], [9.279, 1.79, 20.12], [7.488, 8.253, 21.75], [7.418, 9.182, 16.962], [3.988, 4.262, 23.339], [3.98, 3.005, 21.756], [5.739, 8.218, 23.702], [2.238, 1.597, 22.24], [8.794, 4.234, 19.496], [5.74, 6.844, 22.234], [3.988, 9.511, 23.337], [2.241, 5.412, 23.769], [3.796, 9.396, 15.159], [2.032, 7.176, 14.634], [0.485, 8.252, 21.753], [7.59, 5.939, 19.414], [3.61, 0.702, 16.085], [3.969, 2.748, 19.493], [5.742, 5.41, 23.763], [0.487, 3.003, 21.758], [4.457, 6.804, 16.021], [9.424, 8.442, 17.082], [5.74, 1.595, 22.239], [9.239, 2.967, 23.711], [2.236, 8.219, 23.708], [5.739, 0.159, 23.766], [2.24, 0.161, 23.767], [3.988, 0.48, 21.947], [7.488, 3.002, 21.755], [5.665, 1.79, 20.163], [0.162, 3.343, 19.674], [7.438, 2.622, 19.601], [1.093, 0.425, 18.628], [3.965, 8.631, 19.726], [6.246, 4.224, 19.187], [9.975, 9.888, 18.345], [0.488, 9.508, 23.338], [7.489, 9.507, 23.336], [9.24, 0.157, 23.767], [2.037, 2.04, 19.879], [2.35, 7.153, 20.212], [5.726, 6.813, 19.926], [8.198, 5.66, 16.135], [9.234, 6.892, 20.2], [7.49, 0.478, 21.949], [4.83, 5.766, 18.067], [6.091, 2.667, 16.209], [9.238, 8.216, 23.705], [0.603, 6.878, 19.38], [6.351, 3.446, 14.371], [7.49, 4.261, 23.336], [3.72, 7.476, 18.178], [9.238, 5.41, 23.765], [9.299, 7.345, 15.352], [0.49, 4.259, 23.342], [0.826, 7.733, 17.561], [5.738, 2.97, 23.707], [0.839, 5.03, 18.984], [0.49, 0.476, 21.948], [0.491, 5.725, 21.949], [2.238, 2.969, 23.712], [9.241, 6.844, 22.236], [3.98, 8.255, 21.753], [4.111, 2.155, 14.768], [3.988, 5.729, 21.948], [5.364, 9.743, 18.599], [5.068, 4.278, 16.551], [9.668, 2.882, 16.437], [9.38, 8.351, 13.363], [7.888, 3.539, 16.677], [0.832, 5.499, 14.369], [2.448, 9.842, 19.577], [3.572, 4.524, 18.94], [5.904, 3.262, 12.587], [6.849, 4.314, 11.515], [2.422, 4.132, 14.629], [4.356, 4.531, 12.599], [4.904, 5.262, 14.639], [6.762, 6.153, 17.538], [2.857, 8.517, 13.295], [8.997, 6.67, 17.839], [1.764, 5.098, 11.739], [7.128, 1.335, 17.936], [5.91, 8.269, 15.305], [5.715, 9.513, 11.453], [2.627, 8.068, 16.482], [2.038, 10.365, 16.98]]}, "structure_after_r2SCAN": {"cell_angstrom": [10.5, 10.5, 29.0], "elements": "O O O O Si O O Si Si Si O O Si O O O O Si Si O O O O O Si Si O Si O O O O O Si Si Si O Si Si Si Si O O O O O O Si O O O O O O O O O O Si Si Si O O Si O O Si O O O Si O O O Hf O O Hf O O O Hf O O Hf O Hf Hf O O O O Hf Hf Hf O O O Hf Hf O O O O O O O Hf Hf Hf Hf O O Hf Hf O O O O Hf O O Hf Hf O Hf O Hf O O O Hf O O O O O O Hf O O O O O Ga Lu O Lu O O Ga O O O Lu O Lu O O O Lu O Lu O", "tags": "01001011111001110110111010011010100000000111001001101010000100000110111021211212122221222112111221122222221111111222111112112112121212122222121111111111111111111111", "positions_angstrom": [[6.782, 2.084, 7.471], [6.826, 7.124, 11.406], [2.41, 1.189, 8.268], [6.141, 0.869, 5.231], [6.336, 10.796, 17.323], [6.708, 7.78, 6.499], [10.445, 6.603, 12.726], [10.429, 0.537, 11.434], [9.383, 6.263, 9.086], [0.946, 6.556, 11.407], [1.369, 1.642, 14.536], [4.824, 8.987, 5.352], [7.979, 6.825, 6.917], [5.439, 1.605, 12.296], [3.654, 3.783, 10.103], [10.402, 6.846, 10.181], [10.348, 5.186, 8.153], [2.41, 0.411, 9.69], [6.694, 5.68, 10.598], [9.706, 1.882, 7.873], [10.564, 9.524, 11.945], [4.868, 7.806, 13.139], [8.099, 5.545, 9.776], [5.014, 4.557, 7.668], [5.257, 0.625, 11.056], [10.426, 5.354, 6.537], [1.465, 5.712, 6.086], [-0.222, 1.137, 14.349], [2.174, 9.366, 9.266], [2.702, 5.34, 8.363], [9.274, 2.018, 15.214], [10.083, 3.88, 5.981], [10.036, 1.409, 12.76], [9.359, 0.531, 8.708], [7.016, 2.098, 5.858], [4.957, 0.007, 5.959], [5.346, 5.989, 5.409], [6.513, 0.741, 8.328], [1.21, 9.049, 7.991], [5.143, 7.518, 6.019], [9.977, 2.309, 6.327], [5.253, 5.822, 9.786], [7.2, 8.917, 13.341], [-0.466, 10.062, 14.794], [9.336, 6.486, 6.042], [7.905, 10.429, 8.346], [3.709, 0.484, 10.624], [2.366, 6.455, 7.236], [0.948, 1.643, 5.992], [2.152, 7.587, 11.503], [6.086, 1.175, 9.801], [7.331, 5.355, 7.107], [9.779, 4.972, 15.861], [8.602, 1.874, 5.518], [1.282, 0.979, 10.676], [1.222, 7.476, 7.781], [6.362, 3.542, 5.458], [3.753, 7.246, 6.882], [2.174, 0.802, 6.672], [2.933, 4.129, 11.541], [5.979, 4.816, 6.388], [10.334, 9.829, 8.266], [5.356, 10.391, 7.557], [4.13, 4.898, 8.984], [1.809, 9.721, 6.644], [5.644, 0.93, 15.914], [2.253, 2.945, 13.966], [3.577, 0.885, 5.852], [9.306, 0.802, 10.298], [2.374, 2.82, 12.342], [6.151, 8.32, 12.248], [8.545, 7.534, 8.237], [7.229, 6.278, 21.801], [0.05, 2.687, 17.794], [1.977, 7.397, 22.098], [6.764, 6.596, 14.781], [4.035, 2.329, 17.479], [8.979, 2.145, 22.099], [8.995, 2.341, 19.985], [7.227, 8.804, 21.609], [7.396, 9.694, 16.652], [3.727, 4.813, 23.198], [3.719, 3.556, 21.614], [5.477, 8.769, 23.56], [1.977, 2.148, 22.099], [8.54, 4.787, 19.351], [5.479, 7.395, 22.092], [3.726, 10.062, 23.195], [1.98, 5.963, 23.627], [3.821, 9.808, 14.887], [1.918, 7.782, 14.379], [0.224, 8.803, 21.611], [7.356, 6.516, 19.336], [3.544, 1.075, 15.944], [3.716, 3.175, 19.36], [5.48, 5.961, 23.621], [0.225, 3.554, 21.616], [4.331, 7.188, 15.811], [9.449, 9.002, 16.674], [5.478, 2.146, 22.097], [8.978, 3.518, 23.569], [1.975, 8.77, 23.567], [5.477, 0.71, 23.624], [1.978, 0.712, 23.625], [3.727, 1.031, 21.805], [7.227, 3.553, 21.613], [5.44, 2.296, 20.018], [-0.071, 3.815, 19.541], [7.192, 3.165, 19.453], [1.06, 0.812, 18.498], [3.802, 8.927, 19.544], [5.958, 4.769, 19.074], [10.102, 10.015, 18.254], [0.227, 10.059, 23.196], [7.228, 10.058, 23.194], [8.978, 0.708, 23.626], [1.793, 2.499, 19.767], [2.042, 7.739, 20.018], [5.464, 7.402, 19.839], [8.077, 6.092, 16.18], [9.024, 7.405, 20.047], [7.228, 1.029, 21.807], [4.613, 6.109, 17.868], [5.921, 3.084, 16.206], [8.977, 8.767, 23.564], [0.324, 7.424, 19.071], [6.15, 3.688, 14.32], [7.229, 4.812, 23.194], [3.469, 7.773, 18.006], [8.977, 5.961, 23.623], [9.302, 7.508, 15.151], [0.228, 4.81, 23.2], [0.731, 7.94, 17.085], [5.476, 3.521, 23.565], [0.552, 5.537, 18.883], [0.228, 1.027, 21.806], [0.23, 6.276, 21.807], [1.976, 3.52, 23.571], [8.98, 7.395, 22.094], [3.719, 8.806, 21.611], [3.679, 2.557, 14.655], [3.727, 6.28, 21.806], [5.168, 10.01, 18.109], [4.833, 4.708, 16.36], [9.413, 3.292, 16.468], [9.316, 8.464, 13.248], [7.636, 3.982, 16.769], [0.635, 6.103, 14.7], [2.497, 10.4, 19.41], [3.305, 4.917, 18.744], [5.688, 3.367, 12.575], [6.724, 4.399, 11.542], [1.802, 4.4, 14.418], [4.154, 4.62, 12.534], [4.892, 5.646, 14.416], [6.554, 6.678, 17.461], [2.926, 8.801, 12.924], [8.818, 7.335, 17.661], [1.658, 5.087, 11.312], [6.952, 1.717, 17.857], [5.836, 8.597, 15.206], [5.622, 9.563, 11.36], [2.588, 8.528, 16.247], [1.959, 10.714, 16.816]]}, "run_times": ["melt and quench of 2 cells with the learned potential PET-MAD, 64 runs (164 atoms): 2,304 to 6,166 s each on 4 vCPUs (AMD EPYC, Intel Xeon).", "r²SCAN relaxation, 128 runs (164 atoms): 111 to 1,505 s each on 16 vCPUs (AMD EPYC, Intel Xeon).", "HSE06 single point, 4 runs (164 atoms): 470 to 1,416 s each on 16 vCPUs (AMD EPYC, Intel Xeon)."]}